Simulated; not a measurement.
{"formula": "YPb3", "space_group": "Pm-3m", "property": "relaxed structure and formation energy", "method": {"name": "r²SCAN", "program": "our DFT code", "known_error": "On alloys and other crystals with few anions or none in our tests, it missed measured formation enthalpies by 0.05 eV per atom and volumes by 1.5% on average. Its competing phases and elements may have used one too. Put on one zero, their energies agreed within 0.13 meV per atom in nine of ten, but about one magnetic run in fifty ended in another state."}, "notes": ["A learned potential took the relaxation's first steps, and DFT finished it. No distortion of lower symmetry was looked for, except any that an order of spins or orbitals brings, so the crystal may be unstable against one.", "The values with spin–orbit coupling rest on a further run, with no atom moved. All the others leave it out. In our tests on six compounds, our DFT code and VASP differed by 0.01 eV per atom on average in the coupling's effect on the formation energy.", "The hull is built from a list of measured and predicted phases of these elements, in the same method. Most of those were relaxed by a learned potential and then loosely by DFT, which in a few left the potential's cell as it was.", "In our tests the cohesive energies of 22 transition metals missed by 0.4 eV per atom on average, and a compound carries its elements' errors in proportion.", "Without spin–orbit coupling, which lowers free atoms of Tl, Pb, Bi and Po, the cohesive energy is too high.", "The formation energy is relative to hcp Y (ferromagnetic in r²SCAN, unlike the real metal; the moments lower that metal by about 40 meV per Y atom) and fcc Pb."], "caution": "Some of these results are doubtful; see the notes after them.", "values": {"formation_energy_eV_per_atom": -0.366, "energy_above_hull_meV_per_atom": 17, "cohesive_energy_eV_per_atom": 3.51, "band_gap_eV": 0.0, "states_at_fermi_level_per_eV_per_atom": null, "unenhanced_sommerfeld_coefficient_mJ_per_K2_per_mol_of_atoms": null, "density_g_per_cm3": 10.28, "volume_Å3_per_atom": 28.7, "magnetic_order": "none", "formation_energy_with_spin_orbit_eV_per_atom": -0.392, "band_gap_with_spin_orbit_eV": 0.0, "states_at_fermi_level_with_spin_orbit_per_eV_per_atom": 0.74, "dimensions_of_bonding": 3, "is_polar": false, "nearest_neighbours_Å": {"Y–Pb": 3.44}, "neighbours": {"Y": "12 Pb at 3.44 Å [cuboctahedron]", "Pb": "4 Y at 3.44 Å and 8 Pb at 3.44 Å [cuboctahedron]"}, "lowest_mixture_of_other_formulas": [{"formula": "YPb2", "space_group": "Cmcm", "share_of_atoms": 0.75, "formation_energy_eV_per_atom": -0.511, "structure_is_from": "the Materials Project"}, {"formula": "Pb", "share_of_atoms": 0.25}], "energy_above_that_mixture_meV_per_atom": 17}, "measured": ["Measured at an unlisted temperature: a = 4.814 Å (Dopovidi Akademii Nauk Ukrains'koi RSR, page 1070, 1964; COD 1522335). The relaxed volume is 2.9% larger.", "Measured: band gap 0 eV (L1_2, a metal, no gap).", "Measured: formation enthalpy -112.1 kJ/mol (direct isoperibol calorimetry).", "Measured: volume 27.89 Å³/atom (diffraction).", "Measured: volume 28.05 Å³/atom (diffraction)."], "structure": {"cell": {"a": 4.86}, "sites": [["Y", "1a", 0, 0, 0], ["Pb", "3c", 0, 0.5, 0.5]], "relaxed_in": "r²SCAN", "before_relaxation": {"source": "a measured one from the Crystallography Open Database", "space_group": "Pm-3m", "cell": {"a": 4.814}, "sites": [["Y", "1a", 0, 0, 0], ["Pb", "3c", 0, 0.5, 0.5]]}}, "notes_on_the_results": {"notes": ["In a separate calculation of its elastic constants at 0 K, a strain lowered the structure's energy, so it came out mechanically unstable. These values are for it undistorted.", "Learned potentials relaxed some other structures of this formula and put them higher, and DFT didn't calculate them, so one may still be lower. The nearest is in space group Cmcm, and is estimated to lie about 10 meV per atom higher.", "The relaxed crystal is itself among the listed phases, one from the Materials Project, and the Materials Project or the COD lists a sample in its space group.", "No lower state came from starting with parallel or opposed spins.", "No value is given for the states at the Fermi level or the Sommerfeld coefficient, since the k-mesh may be too coarse for them."]}, "run_times": {"relaxation_and_ground_state": ["Our DFT code, r²SCAN single point, 10 runs: from 6 s (4 atoms, 5×5×5 k-mesh, spin-polarised) to 15 s (8 atoms, 250 k-points, spin-polarised, light settings) on 4 vCPUs (AMD EPYC), summing to 83 s.", "Our DFT code, r²SCAN relaxation, 2 runs (4 atoms, 4 steps): 8 s (500 k-points) and 13 s (2,048 k-points) on 4 vCPUs (AMD EPYC).", "Our DFT code, r²SCAN single point with band energies (4 atoms, 500 k-points, bands at 85 k-points): 8 s on 4 vCPUs (AMD EPYC).", "Our DFT code, r²SCAN single point with density of states (4 atoms, 1,372 k-points): 9 s on 4 vCPUs (AMD EPYC).", "Our DFT code, r²SCAN+SOC single point with density of states (4 atoms, 1,372 k-points): 7 s on 16 vCPUs (AMD EPYC).", "Together these used 9.9 vCPU-minutes."]}}